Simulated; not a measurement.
{"formula": "AgBiZrS4", "space_group": "Imma", "property": "band gap under pressure", "method": {"name": "r²SCAN, from cells of slightly less and more volume with the shape and atoms relaxed, at 0 K", "program": "dft", "known_error": "In our tests of r²SCAN on nine mostly stiff crystals without moments, the gap's dE/d ln V was on average 1.0 eV from the measured one and its dE/dP 7 meV per GPa, though a soft crystal's error per GPa can be many times that."}, "notes": ["The slopes leave out spin–orbit coupling, which can change them.", "The remaining notes are on the crystal's structure and ground state.", "r²SCAN puts Cu's and Ag's filled d levels too high, so such a compound's gap is typically 0.6 to 1.1 eV too narrow, and can close."], "values": {"gap_slope_with_pressure_meV_per_GPa": -61.1, "gap_slope_with_log_volume_eV": 3.86, "least_direct_gap_slope_with_log_volume_eV": 3.94, "hydrostatic_bulk_modulus_GPa": 63.1}, "structure": {"cell": {"a": 7.638, "b": 7.91, "c": 11.264}, "sites": [["Ag", "4e", 0, 0.25, 0.6313], ["Bi", "4a", 0, 0, 0], ["Zr", "4c", 0.25, 0.25, 0.25], ["S", "8h", 0, 0.0256, 0.2476], ["S", "8i", 0.2458, 0.25, 0.477]], "relaxed_in": "r²SCAN", "starting_structure": "a calculated one from the Alexandria database"}, "ground_state": {"method": "r²SCAN", "program": "dft", "energy_above_hull_meV_per_atom": 0, "band_gap_eV": 0.92, "band_gap_with_spin_orbit_eV": 0.88, "magnetic_order": "none"}, "notes_on_the_results": {"notes": ["With 2% less and more volume (steps of 0.02 in ln V), and the shape and atoms relaxed, the pressure changes by +1.33 and −1.20 GPa, which is a bulk modulus of 63.1 GPa. Each 1% of volume changes a by 0.37%, b by 0.39% and c by 0.24%.", "The r²SCAN gap changes by −78 meV when squeezed and by +76 meV when stretched, so dE/d ln V is 3.86 eV and dE/dP is −61.1 meV per GPa.", "The least direct gap changes by −80 meV when squeezed and by +78 meV when stretched, so its dE/d ln V is 3.94 eV and its dE/dP is −62.4 meV per GPa."]}, "run_times": {"this_property": ["r²SCAN relaxation in a fixed cell, 6 runs (14 atoms, 5×5×5 k-mesh): from 11 s (2 steps) to 22 s (3 steps) on 16 vCPUs (AMD EPYC), summing to 94 s.", "r²SCAN single point with band energies (14 atoms, 72 k-points, bands at 38 k-points): 9 s on 16 vCPUs (AMD EPYC).", "r²SCAN single point with band energies, 2 runs (14 atoms, 3×3×3 k-mesh, bands at 38 k-points): 13 to 14 s each on 4 vCPUs (AMD EPYC).", "Together these used 29 vCPU-minutes."]}}